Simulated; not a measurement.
{"formula": "FeTi3S6", "space_group": "P-31c", "property": "band gap", "method": {"name": "HSE06, without phonons or spin–orbit coupling", "program": "dft", "known_error": "In our tests on 44 magnetic insulators of 3d metals, HSE06 missed the measured gap, mostly an edge of absorption, by 0.7 eV on average, and was usually too wide."}, "notes": ["HSE06's band edges were sought on its k-mesh, at points where the ground state's bands lie at or near their edges, and where its own levels pointed to a narrower gap. So a place that symmetry doesn't fix is usually taken from those bands, and is only rough.", "HSE06 can open a false gap in a magnetic chalcogenide, pnictide or intermetallic compound of V, Cr, Fe, Co or Ni that is really a metal, or make a real gap far too wide: in one of our tests three times the measured one.", "Coordinates of k are in the reciprocal axes of the conventional cell.", "The remaining notes are on the crystal's structure and ground state.", "A real form can lie above another if it is made at high pressure or temperature. DFT can also misrank two forms, as r²SCAN puts rutile above anatase, and hcp Co above bcc.", "r²SCAN can give a metal moments that are too large, or that the real one lacks, and can choose the wrong order."], "caution": "The crystal's structure or ground state is in some doubt; see the notes after the results.", "values": {"band_gap_eV": 0.84, "gap_type": "indirect", "valence_top_at": "near k = (0.18, 0.06, 0.29)", "conduction_bottom_at": "L", "least_direct_gap_eV": 1.07, "least_direct_gap_at": "near k = (0.33, 0.08, 0.33)"}, "structure": {"cell": {"a": 6.029, "c": 11.458}, "sites": [["Fe", "2b", 0, 0, 0], ["Ti", "2c", "1/3", "2/3", 0.25], ["Ti", "4f", "1/3", "2/3", 0.4986], ["S", "12i", 0.0051, 0.3383, 0.1235]], "relaxed_in": "r²SCAN", "starting_structure": "a calculated one from the Materials Project"}, "ground_state": {"method": "r²SCAN", "program": "dft", "energy_above_hull_meV_per_atom": 52, "band_gap_eV": 0.0, "magnetic_order": "antiferromagnetic"}, "notes_on_the_results": {"notes": ["The structure was relaxed as a metal's, since r²SCAN leaves it no gap.", "The remaining notes are on the crystal's structure and ground state.", "The crystal lies 52 meV per atom above another structure of this formula, one from the Materials Project in space group R-3.", "A distortion to a lower symmetry strains the crystal by up to 0.7% and shifts atoms by up to 0.07 Å, which is averaged out in the structure that is given.", "The ground state's bands, in r²SCAN, touch or overlap only slightly, and that functional can close a real gap."]}, "run_times": {"this_property": ["HSE06 single point with band energies (20 atoms, 48 k-points, bands at 3 k-points, spin-polarised): 3.0 min on 16 vCPUs (AMD EPYC).", "PBEsol+U single point, 2 runs (20 atoms, 12 k-points, spin-polarised): 17 to 27 s each on 4 vCPUs (AMD EPYC).", "PBEsol+U search for the lowest filling of the orbitals (20 atoms, 12 k-points, spin-polarised, light settings): 2.1 min on 4 vCPUs (AMD EPYC).", "HSE06 single point with band energies (20 atoms, 48 k-points, bands at 3 k-points, spin-polarised): 20 min on 32 vCPUs (AMD EPYC).", "Together these used 12 vCPU-hours."]}}